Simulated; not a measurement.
{"material": "amorphous Ca₀.₉Al₀.₁O₁.₀₅ on GaAs", "family": "amorphous insulators on silicon, germanium and other cubic channels", "design": {"channel": "GaAs", "host": "Ca", "guest": "Al", "share": 0.1, "nitrogen": 0}, "what": "one cell of amorphous Ca₀.₉Al₀.₁O₁.₀₅", "formula": "Al6Ca49O58", "method": "Quenched from the melt with the learned potential PET-MAD, which also gave the vibrations, and relaxed with its cell in r²SCAN (our DFT code). The gap with vibrations is from one snapshot, so its difference from the gap at rest is noisy. A gap is at Γ. It passes over one filled level for every 20 anions, and up to as many empty ones that are spread over fewer than ten atoms. Our DFT code is version 0.2.0, and VASP is version 6.6.1, in our patched build r10. PET-MAD gives forces in two ways, as the gradient of its energy and by a quicker direct prediction, which needn't agree with it. This cell was quenched with the gradient, and the glasses in the method's own check against measurements with the direct forces. The optical permittivity is from r²SCAN in VASP.", "check_against_measurements": {"summary": "This method failed its check, against internal photoemission from one group on 12 channels and photoemission from seven groups on silicon. Between channels, a change in the insulator's conduction edge over the channel's valence edge was 0.68 eV off (root mean square), where 0.5 was allowed and predicting no change gives 0.70. A change of insulator was 0.69 eV off for electrons, against 0.64, and 0.87 for holes, against 0.92. Without silica, both were about twice as far off as predicting no change. Against internal photoemission, the conduction edges of insulators other than silica lay 0.5 eV too low on silicon, on average, and 0.5 eV too high on germanium. Barriers for holes were 0.7 eV too high on average, and Al₂O₃'s and HfO₂'s on silicon 0.9 to 2.3 eV too high. Nine of the alloy channels weren't compared, SiGe among them. The channel's gap, which the barrier for electrons subtracts, is unchecked, as are the density, the permittivity and the bonds.", "properties": {}}, "caveats": ["By our own rule, a cell is partly crystallised if its cations' strongest Bragg peak is over half a perfect crystal's. Glassy ones have 0.15 to 0.4 of it, and some lie between.", "The hybrid's gaps of these glasses can miss those of real films by about 2 eV either way. Silica's is 9.9 eV against a measured 8.9 (Afanas'ev and Stesmans, 2000)."], "quench_ps": 14.1, "partly_crystallised": false, "density_g_cm3": 2.866, "optical_permittivity_zz": 3.164, "gap_ev": {"r2scan": 3.224, "hse06": 4.166, "dielectric_dependent_pbe0": 5.46, "dielectric_dependent_pbe0_with_vibrations": 5.25}, "cations": {"Al": {"anions_around": 4.0, "median_bond_angstrom": 1.764}, "Ca": {"anions_around": 5.306, "median_bond_angstrom": 2.341}}, "largest_force_left_ev_angstrom": 0.027, "structure_from_learned_potential": {"lattice_angstrom": [[12.139, 0.0, 0.0], [0.0, 12.139, 0.0], [0.0, 0.0, 12.139]], "sites_fractional": [["O", 0.4074, 0.6375, 0.4731], ["O", 0.6228, 0.5, 0.4446], ["Ca", 0.5861, 0.9161, 0.6224], ["O", 0.5093, 0.2375, 0.3399], ["Ca", 0.4344, 0.6057, 0.9357], ["Ca", 0.8207, 0.1204, 0.0992], ["Ca", 0.4279, 0.8114, 0.8102], ["Ca", 0.5679, 0.6365, 0.5811], ["O", 0.1567, 0.6096, 0.5183], ["Ca", 0.4955, 0.4191, 0.7626], ["O", 0.9703, 0.4545, 0.2924], ["Ca", 0.8049, 0.787, 0.4944], ["Ca", 0.6406, 0.6531, 0.3278], ["O", 0.7925, 0.7679, 0.9485], ["O", 0.8827, 0.2136, 0.2506], ["Ca", 0.2965, 0.6841, 0.6166], ["Al", 0.2332, 0.547, 0.8174], ["O", 0.126, 0.684, 0.2706], ["O", 0.6247, 0.6091, 0.9966], ["Ca", 0.6285, 0.9081, 0.982], ["O", 0.255, 0.1254, 0.6858], ["Ca", 0.8119, 0.4717, 0.4045], ["Ca", 0.763, 0.3777, 0.8522], ["Ca", 0.623, 0.162, 0.8642], ["O", 0.6217, 0.7955, 0.4494], ["O", 0.5942, 0.351, 0.9117], ["Ca", 0.1053, 0.7809, 0.4548], ["Ca", 0.216, 0.2954, 0.7903], ["O", 0.4568, 0.3272, 0.1333], ["O", 0.4869, 0.3604, 0.5783], ["O", 0.7804, 0.9561, 0.6115], ["O", 0.2581, 0.4691, 0.6942], ["O", 0.7748, 0.2183, 0.7423], ["Ca", 0.9214, 0.9042, 0.9823], ["O", 0.1152, 0.8624, 0.6382], ["O", 0.2774, 0.9275, 0.8226], ["O", 0.2927, 0.6795, 0.8142], ["O", 0.2596, 0.8758, 0.4383], ["O", 0.7235, 0.2922, 0.5004], ["Ca", 0.3639, 0.3105, 0.983], ["Ca", 0.1357, 0.5142, 0.3627], ["Ca", 0.7897, 0.9145, 0.7864], ["Ca", 0.2758, 0.9484, 0.6147], ["Ca", 0.6141, 0.9306, 0.3049], ["O", 0.675, 0.4549, 0.6668], ["O", 0.8174, 0.6496, 0.3656], ["Ca", 0.8649, 0.3827, 0.1468], ["O", 0.853, 0.2775, 0.9899], ["Ca", 0.9086, 0.1634, 0.8499], ["O", 0.9757, 0.9958, 0.1324], ["Ca", 0.5227, 0.1565, 0.157], ["Ca", 0.344, 0.6381, 0.2927], ["Ca", 0.9525, 0.6215, 0.9239], ["O", 0.672, 0.7588, 0.1531], ["O", 0.4016, 0.2609, 0.8057], ["O", 0.1634, 0.3527, 0.466], ["O", 0.969, 0.9842, 0.8164], ["Ca", 0.6753, 0.6721, 0.8195], ["Al", 0.6246, 0.3921, 0.5436], ["O", 0.5074, 0.6123, 0.764], ["Ca", 0.1088, 0.8258, 0.1464], ["Ca", 0.5094, 0.4182, 0.295], ["O", 0.421, 0.8311, 0.624], ["Ca", 0.4227, 0.1912, 0.631], ["O", 0.092, 0.5762, 0.8096], ["O", 0.4669, 0.7773, 0.0151], ["O", 0.2263, 0.9576, 0.152], ["Ca", 0.9515, 0.042, 0.3196], ["O", 0.337, 0.1367, 0.4577], ["O", 0.5028, 0.5834, 0.1886], ["O", 0.7637, 0.0312, 0.9373], ["Ca", 0.9426, 0.6337, 0.2403], ["Ca", 0.8929, 0.2802, 0.6082], ["O", 0.979, 0.1471, 0.488], ["O", 0.6994, 0.3913, 0.2303], ["Al", 0.7423, 0.6758, 0.0514], ["O", 0.3195, 0.4607, 0.3291], ["O", 0.0484, 0.7735, 0.9829], ["O", 0.6816, 0.0732, 0.2121], ["Ca", 0.4332, 0.8219, 0.4345], ["Ca", 0.3774, 0.0805, 0.8554], ["Al", 0.4672, 0.1117, 0.3941], ["Ca", 0.6924, 0.1259, 0.5969], ["Al", 0.7978, 0.5394, 0.6657], ["Ca", 0.2537, 0.0157, 0.3261], ["Ca", 0.1474, 0.1955, 0.5557], ["O", 0.8295, 0.5442, 0.807], ["O", 0.549, 0.0847, 0.7122], ["O", 0.9548, 0.8902, 0.4247], ["Ca", 0.0744, 0.4991, 0.6362], ["Ca", 0.3289, 0.459, 0.5186], ["O", 0.3044, 0.4698, 0.9173], ["O", 0.2155, 0.1731, 0.9424], ["Ca", 0.7082, 0.2275, 0.3229], ["O", 0.7502, 0.6732, 0.6359], ["O", 0.0438, 0.2416, 0.7205], ["Ca", 0.1319, 0.1053, 0.1018], ["Ca", 0.1415, 0.7921, 0.8189], ["Al", 0.5306, 0.7155, 0.1321], ["Ca", 0.1395, 0.0541, 0.8106], ["O", 0.5678, 0.0413, 0.4681], ["O", 0.8946, 0.4696, 0.5817], ["Ca", 0.601, 0.4363, 0.0754], ["Ca", 0.0214, 0.2795, 0.3488], ["O", 0.4678, 0.7931, 0.2437], ["O", 0.4388, 0.0286, 0.2754], ["Ca", 0.9677, 0.9785, 0.5908], ["Ca", 0.3957, 0.9246, 0.1145], ["Ca", 0.2954, 0.2788, 0.3264], ["O", 0.8495, 0.584, 0.0861], ["O", 0.1524, 0.1704, 0.2737], ["O", 0.4962, 0.0509, 0.9991], ["O", 0.6139, 0.8527, 0.8043]]}, "structure_after_r2scan": {"lattice_angstrom": [[12.068, 0.262, 0.111], [0.262, 12.052, 0.025], [0.111, 0.025, 12.172]], "sites_fractional": [["O", 0.4044, 0.6324, 0.4673], ["O", 0.6295, 0.5053, 0.4492], ["Ca", 0.5824, 0.9176, 0.6256], ["O", 0.5236, 0.2459, 0.3378], ["Ca", 0.4517, 0.598, 0.9522], ["Ca", 0.8231, 0.1189, 0.1], ["Ca", 0.4204, 0.7992, 0.8111], ["Ca", 0.5617, 0.6422, 0.5862], ["O", 0.1488, 0.6155, 0.5202], ["Ca", 0.4715, 0.4241, 0.7602], ["O", 0.9733, 0.4546, 0.2882], ["Ca", 0.8058, 0.786, 0.4958], ["Ca", 0.6469, 0.6571, 0.3298], ["O", 0.7853, 0.7644, 0.9471], ["O", 0.8897, 0.2157, 0.2451], ["Ca", 0.2874, 0.6764, 0.6199], ["Al", 0.2415, 0.5422, 0.8209], ["O", 0.1327, 0.6863, 0.2706], ["O", 0.6456, 0.5801, 0.9835], ["Ca", 0.6267, 0.9019, 0.9763], ["O", 0.2569, 0.1188, 0.6782], ["Ca", 0.8209, 0.4749, 0.4059], ["Ca", 0.7436, 0.3872, 0.8538], ["Ca", 0.6212, 0.1592, 0.866], ["O", 0.6208, 0.7986, 0.452], ["O", 0.5716, 0.3436, 0.9161], ["Ca", 0.1089, 0.7868, 0.4506], ["Ca", 0.1933, 0.3058, 0.8029], ["O", 0.4494, 0.3247, 0.1405], ["O", 0.4946, 0.3602, 0.5779], ["O", 0.7794, 0.9598, 0.6136], ["O", 0.282, 0.4877, 0.6881], ["O", 0.7681, 0.2207, 0.7436], ["Ca", 0.9148, 0.8933, 0.9887], ["O", 0.1136, 0.8598, 0.6363], ["O", 0.2744, 0.9303, 0.8225], ["O", 0.265, 0.6837, 0.8129], ["O", 0.2582, 0.8911, 0.4387], ["O", 0.7322, 0.2936, 0.5031], ["Ca", 0.3812, 0.3062, 0.9749], ["Ca", 0.1291, 0.5135, 0.3708], ["Ca", 0.7919, 0.9077, 0.7856], ["Ca", 0.2744, 0.9419, 0.6196], ["Ca", 0.6097, 0.9377, 0.3178], ["O", 0.6764, 0.4609, 0.6712], ["O", 0.8228, 0.6529, 0.3626], ["Ca", 0.8665, 0.3843, 0.1441], ["O", 0.8314, 0.2773, 0.9909], ["Ca", 0.896, 0.1578, 0.8528], ["O", 0.976, 0.9899, 0.1326], ["Ca", 0.5394, 0.1585, 0.1563], ["Ca", 0.3328, 0.637, 0.2894], ["Ca", 0.9677, 0.5984, 0.9217], ["O", 0.6721, 0.7397, 0.1499], ["O", 0.383, 0.2642, 0.7958], ["O", 0.139, 0.3682, 0.4947], ["O", 0.9733, 0.971, 0.8257], ["Ca", 0.6765, 0.671, 0.8175], ["Al", 0.6315, 0.3965, 0.5491], ["O", 0.5029, 0.6193, 0.7744], ["Ca", 0.1156, 0.8255, 0.1415], ["Ca", 0.5171, 0.4298, 0.3084], ["O", 0.4236, 0.8193, 0.6248], ["Ca", 0.4192, 0.1933, 0.628], ["O", 0.1045, 0.499, 0.8277], ["O", 0.4726, 0.7784, 0.0183], ["O", 0.2276, 0.9598, 0.1551], ["Ca", 0.9322, 0.0355, 0.3175], ["O", 0.3336, 0.1651, 0.4461], ["O", 0.4934, 0.5848, 0.1779], ["O", 0.7619, 0.028, 0.9389], ["Ca", 0.9484, 0.6347, 0.2324], ["Ca", 0.8976, 0.2787, 0.6096], ["O", 0.9878, 0.1427, 0.4796], ["O", 0.6989, 0.3968, 0.2325], ["Al", 0.7464, 0.6609, 0.0449], ["O", 0.3132, 0.4596, 0.3291], ["O", 0.0463, 0.7592, 0.9858], ["O", 0.6977, 0.0701, 0.2277], ["Ca", 0.4279, 0.8156, 0.4372], ["Ca", 0.3734, 0.0816, 0.8483], ["Al", 0.4669, 0.1278, 0.3929], ["Ca", 0.6867, 0.1308, 0.6014], ["Al", 0.8013, 0.5397, 0.665], ["Ca", 0.2549, 0.0312, 0.324], ["Ca", 0.1558, 0.1952, 0.5474], ["O", 0.8394, 0.5407, 0.8031], ["O", 0.5442, 0.0855, 0.7171], ["O", 0.9494, 0.8889, 0.4266], ["Ca", 0.0785, 0.4913, 0.6319], ["Ca", 0.3297, 0.4486, 0.5135], ["O", 0.3291, 0.4732, 0.9147], ["O", 0.2078, 0.1746, 0.9393], ["Ca", 0.7161, 0.2337, 0.3277], ["O", 0.7495, 0.6756, 0.6367], ["O", 0.0367, 0.2226, 0.7271], ["Ca", 0.1286, 0.1075, 0.0975], ["Ca", 0.1299, 0.8161, 0.8218], ["Al", 0.5271, 0.7211, 0.1411], ["Ca", 0.1324, 0.0668, 0.8043], ["O", 0.5571, 0.0489, 0.4751], ["O", 0.8979, 0.4693, 0.5785], ["Ca", 0.5974, 0.4271, 0.0802], ["Ca", 0.0282, 0.2769, 0.343], ["O", 0.4704, 0.8027, 0.2496], ["O", 0.4422, 0.0461, 0.2718], ["Ca", 0.9682, 0.9805, 0.5866], ["Ca", 0.3989, 0.9365, 0.1155], ["Ca", 0.319, 0.2866, 0.2755], ["O", 0.8624, 0.5762, 0.0818], ["O", 0.1667, 0.1899, 0.2535], ["O", 0.4964, 0.0603, 0.0001], ["O", 0.6106, 0.8528, 0.8026]]}, "run_times": ["r²SCAN and HSE06 on the channel's crystal in our DFT code (8 atoms): 46 s on 16 vCPUs (Intel Xeon).", "melt and quench of the insulator on the channel with PET-MAD, 10 runs (254 atoms): 912 to 3,707 s each on 16 vCPUs (AMD EPYC).", "r²SCAN relaxation of the stack in our DFT code, 10 runs (254 atoms): 466 to 1,104 s each on 16 vCPUs (AMD EPYC, Intel Xeon).", "melt, quench and vibrations of the glass with PET-MAD, on its energy's gradient, 6 runs (113 atoms): 3,764 to 3,976 s each on 4 vCPUs (AMD EPYC).", "r²SCAN relaxation of the glass in our DFT code, 6 runs (113 atoms): 104 to 402 s each on 16 vCPUs (AMD EPYC).", "levels of the glass in our DFT code, once with HSE06 and twice with dielectric-dependent PBE0, 6 runs (113 atoms): 264 to 480 s each on 16 vCPUs (AMD EPYC, Intel Xeon)."]}